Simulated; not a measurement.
{"formula": "Cs2TeI6", "space_group": "Fm-3m", "property": "the band gap as a Kohn–Sham gap plus an explicit derivative discontinuity", "method": {"name": "the GLLB-SC potential, starting from the crystal as relaxed in r²SCAN+rVV10", "program": "GPAW 26.7.0", "run_in": "GLLB-SC", "in_general": "Kuisma and colleagues' potential (2010) models exact exchange, and jumps when an electron is added. It runs self-consistently on the ground state's structure, in any antiferromagnetic order, without spin–orbit coupling. Against measured gaps (Tran and Blaha's list, 2017), at measured cells, ours err by 0.35 eV without bias for 29 common s–p semiconductors. They average 0.8 eV too high for 19 wide-gap insulators, and 0.9 too low for four copper(I) compounds. GPAW gives the levels and the discontinuity, and our own scripts find the band edges. Any check in JDFTx uses pseudopotentials from an atomic solver of our own, since it can't read GPAW's files."}, "structure": {"cell": {"a": 11.683}, "sites": [["Cs", "8c", 0.25, 0.25, 0.25], ["Te", "4a", 0, 0, 0], ["I", "24e", 0.252, 0, 0]], "relaxed_in": "r²SCAN+rVV10", "starting_structure": "a calculated one from the Materials Project"}, "values": {"band_gap_in_GLLB-SC_in_eV": 2.18, "excess_of_the_least_direct_gap_over_the_band_gap_in_GLLB-SC_in_eV": 0.34}, "notes_on_the_results": {"notes": ["Band gap in GLLB-SC, by GPAW, on the structure that r²SCAN+rVV10 gave: 2.18 eV, indirect, from W to L. The least direct gap is 2.52 eV, at L.", "The Kohn–Sham levels lie 1.50 eV apart, and the derivative discontinuity raises the empty ones by 0.69 eV.", "Band gap in r²SCAN+rVV10 itself, by our DFT code in the ground state: 1.46 eV, indirect, from Γ to L."]}, "run_times": {"this_calculation": ["GPAW, GLLB-SC ground state and band-edge search (9 atoms, 3×3×3 k-mesh): 6.2 min on 16 vCPUs (AMD EPYC)."]}}